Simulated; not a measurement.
{"formula": "ZnTaO3F", "space_group": "P-1", "property": "point defect", "of": {"defect": "W on Ta's site"}, "method": {"name": "HSE06 supercell at one k-point, with the atoms held where r²SCAN left them after a search in PBEsol, and corrected for its size", "program": "VASP 6.6.1, with our DFT code for the band gap and the permittivities, and pydefect 0.10.1 for the correction"}, "notes": ["Charges from +1 to −3 were calculated, in a supercell of 72 atoms whose images lie 9.9 Å apart. There, at one mean-value k-point, away from Γ, VASP relaxed 23 defect structures with PBEsol, and then, with r²SCAN, the best at each charge that the defect held. A relaxation stops, often at its first step in the second functional, once it is predicted to gain under 4 meV more in the first or 8 meV in the second, and that gain is counted. One that runs out of steps may have up to 50 meV left. The size correction (after Kumagai and Oba) uses a static permittivity of 8.0 to 17.6 by axis.", "Each charge's spin was chosen at a k-point that splits degenerate levels, and in PBEsol unless another came close there, so a higher one may be the true one. Only the nearest neighbours are listed, so longer bonds may be left out.", "Spin–orbit coupling is left out, though it is strong in the 5d shell of W, so any level or spin that involves that shell is less sure.", "The remaining notes are on the crystal's structure and ground state.", "In a wide-gap oxide of Ti, V, Nb, Ta, Mo or W, the gap in r²SCAN is typically 0 to 15% below the measured edge of absorption, by our tests."], "caution": "Some of these results are doubtful; see the notes after them.", "values": {"host_band_gap_eV": 5.98, "stable_charges": [1, 0, -1, -3], "transition_levels": [{"charges": "+1/0", "above_valence_band_eV": 3.99, "below_conduction_band_eV": 1.99}, {"charges": "0/-1", "above_valence_band_eV": 4.94, "below_conduction_band_eV": 1.04}, {"charges": "-1/-3", "above_valence_band_eV": 5.93, "below_conduction_band_eV": 0.05}]}, "structure": {"cell": {"a": 3.788, "b": 6.655, "c": 6.503, "alpha": 69.05, "beta": 88.51, "gamma": 87.3}, "sites": [["Zn", "2i", 0.1253, 0.3488, 0.2076], ["Ta", "2i", 0.2494, 0.1603, 0.7856], ["O", "2i", 0.212, 0.384, 0.9021], ["O", "2i", 0.2431, 0.3097, 0.4955], ["O", "2i", 0.2504, 0.9191, 0.1417], ["F", "2i", 0.2679, 0.8665, 0.739]], "relaxed_in": "r²SCAN", "starting_structure": "a calculated one from the Open Quantum Materials Database"}, "ground_state": {"method": "r²SCAN", "program": "our DFT code", "energy_above_hull_meV_per_atom": 33, "magnetic_order": "none"}, "notes_on_the_results": {"notes": ["VASP then ran HSE06 on five of the defect's structures and on the perfect cell, with the atoms held. Those are the states that were stable in r²SCAN or might become so, with any other spin that lay lowest in PBEsol but that neither of the two could hold, and the hybrid hasn't tested any other charge. The valence-band top is the perfect cell's highest level, moved by r²SCAN's step from its k-point to the true top, and the gap of 6.0 eV is HSE06's by our DFT code. These values leave out spin–orbit coupling, which narrows the ground state's gap by 0.02 eV.", "As the Fermi level rises through the gap, the defect's charge goes from +1 to 0, then −1, then −3. (+1/0) lies 3.99 eV above the valence-band top and 1.99 eV below the conduction-band bottom. (0/−1) lies 4.94 eV above the valence-band top and 1.04 eV below the conduction-band bottom. (−1/−3) lies 5.93 eV above the valence-band top and 0.05 eV below the conduction-band bottom. It takes more than one electron at once (negative U), and there the charge −2 lies 0.39 eV higher.", "Counting from the valence-band top, the study from r²SCAN's energies, in the same gap, has (+1/0) at 4.13 eV; (0/−1) at 4.99 eV; (−1/−3) at 5.75 eV.", "At a charge of +1, it has 4 O at 1.74 to 1.92 Å and 1 F at 2.06 Å, where Ta had 4 O at 1.79 to 1.99 Å and 1 F at 2.08 Å. At a charge of 0, with one unpaired electron and 83% of the atoms' spin on one W, it has 4 O at 1.74 to 1.99 Å and 1 F at 2.03 Å, where Ta had 4 O at 1.79 to 1.99 Å and 1 F at 2.08 Å. At a charge of −1, with two unpaired electrons and 89% of the atoms' spin on one W, it has 4 O at 1.83 to 2.10 Å and 1 F at 2.08 Å, where Ta had 4 O at 1.79 to 1.99 Å and 1 F at 2.08 Å, and one Zn atom has moved 0.7 Å towards the defect's site. At a charge of −3, it has 4 O at 1.84 to 2.18 Å and 1 F at 2.14 Å, where Ta had 5 O at 1.79 to 2.30 Å and 1 F at 2.08 Å (of which 1 O is now 2.61 Å away), and lies 0.6 Å off the site, and one O atom has moved 1.2 Å off its site.", "Where W has a partly filled d or f shell, its levels are less sure, since its structures and spins come from semilocal functionals, and a hybrid too can misplace such a shell. That near the conduction-band bottom, and at so high a charge, (−1/−3) may not lie in the gap at all, given the error of the correction for the cell's size.", "In the study in r²SCAN, the last electron at a charge of −3 is bound hardly more deeply, if at all, than one that traps itself in the perfect crystal, which gains 0.56 eV with its self-interaction avoided. So it may belong or pass to the host, and that charge may not be stable. In such a compound of Ta, HSE06's gap may be too wide as well as too narrow, and the levels' depths err with it."], "on_the_method": {"known_error": "Twenty donors' levels were 0.13 eV from measured ones on average, but the eight deeper than 0.1 eV were 0.3 off and the worst 1.2."}}, "run_times": {"this_property": ["Our DFT code, r²SCAN single point (12 atoms, 54 k-points): 10 s on 4 vCPUs (AMD EPYC).", "Our DFT code, HSE06 single point with band energies (12 atoms, 45 k-points, bands at 8 k-points): 94 s on 16 vCPUs (AMD EPYC).", "Our DFT code, r²SCAN single point with band energies (12 atoms, 128 k-points, bands at 4 k-points): 14 s on 4 vCPUs (AMD EPYC).", "Our DFT code, r²SCAN DFPT Γ-point phonons, permittivity and Born charges with their ground state (12 atoms, 54 k-points, further k-points of its own for the field's response): 24 s on 16 vCPUs (AMD EPYC).", "pydefect, finite-size charge corrections, 28 runs: 2 to 3 s each on 4 vCPUs, summing to 67 s.", "Its runs, timed or not, include those on the perfect crystal, and the semilocal search for the defect's structures."]}}